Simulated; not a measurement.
{"molecule": "PO(OMe)2", "what": "The cross section and rate for the ionisation of dimethoxooxophosphorus by electrons, with its polarisability, in the gas", "formula": "C2H6O3P", "ligands": {"OMe": "methoxo"}, "about": "Each species is calculated as one molecule in vacuum, in its lowest form found. Molecules are chosen to fill series, and some have never been made.", "series": ["The ions of MO(OMe)2, in the gas", "The ions of P(O)X2, in the gas", "The ions of PO(OMe)ₙ, in the gas"], "method": {"structure": "The lowest form found of the neutral, a doublet, from starts that the learned potential OrbMol-v2 proposed. It was relaxed in ωB97X-D3(BJ), in PySCF.", "cross_section": "The binary-encounter-Bethe (BEB) model of Kim and Rudd (Phys. Rev. A 50, 3954), a formula with no fitted constant, on the binding and kinetic energies of Hartree–Fock orbitals from PySCF 2.15.1. Those are in def2-TZVP. The level with the largest share (97%) of the orbital that ωB97X-D3(BJ)'s ion lacks is moved to ωB97M-V's vertical ionisation energy, as is any that lies above that, and the others keep Hartree–Fock's energies, which are often too deep. The rates depend strongly on those levels, so they're rougher than the peak. It's the total over all the ions that a collision gives, but leaves out excitation followed by autoionisation. Orbitals of like energies are listed together. Atoms beyond Ne have that basis uncontracted, and SBKJC core potentials, after Huo and Kim (Chem. Phys. Lett. 319, 576). Ionisation from those cores is left out.", "on_G₀W₀'s_levels": "The same sum, on ωB97X-D3(BJ)'s orbitals in that basis, with their binding energies from PySCF's G₀W₀ (density-fitted, by analytic continuation), and with no level moved. Each estimates a band of the photoelectron spectrum, without spin–orbit coupling, though beyond about 20 eV a real band often breaks up into satellites. Levels that DFT puts deeper than 40 eV only keep DFT's energies, and are marked so. A level's make-up is Löwdin's, in the free atoms' orbitals. Each spin has levels of its own, which only roughly stand for the ion's multiplets.", "dipole_and_polarisability": "ωB97M-V without its VV10 term, in PySCF, with all electrons in x2c-TZVPPall and diffuse functions. The polarisability is the electronic part alone, from the dipole in small static fields."}, "checks_against_measurements": ["On 13 measured peak cross sections of main-group molecules (etchants, CO2 and halides of Si, Ga, Ge and Sn), BEB on Hartree–Fock's levels is off by a mean of 1.54 Å² (20.6%), and it misses the limits that were set beforehand (20% in values, 50% in their differences, and 85% of those with the right sign). Its mean signed error is -9.8%, and its largest is 3.71 Å². Its differences between related molecules are 38% off, and 10 of the 11 that are clearly not zero have the right sign. On those 13, BEB on G₀W₀'s levels is off by 22.7%, and misses the limits too. On 7 more (alcohols, oxides of nitrogen and C2H2), which are too few to judge, the two are off by 12.5% and 20.6%, or 16.1% and 19.5% with a rough value for SiMe4.", "The rates, and the cross sections away from the peak, aren't checked.", "On 240 measured photoelectron bands up to 20 eV, of 50 small closed-shell molecules with no metal (matched in order), G₀W₀ is off by a mean of 0.24 eV (1.6%) and at most 1.0 eV, which passes the limit of 3% that was set beforehand. On 58 measured first bands of closed shells, many with heavy atoms, G₀W₀ is off by a mean of 0.15 eV (1.3%) and at most 0.5 eV, which passes the limit of 3% that was set beforehand. Radicals' aren't checked.", "On 16 measured polarisabilities (of hydrides, halides, three metallocenes and OsO4), ωB97M-V is off by a mean of 0.31 Å³ (3.6%), which passes the limit of 6% that was set beforehand, as do its trends. It had no case like this one, so this counts as unchecked."], "vertical_ionisation_energy_eV": {"ωB97M-V": 8.77, "PBE0-D3(BJ)": 8.85, "r²SCAN-D4": 8.71, "B2GP-PLYP-D3(BJ)": 8.74, "CCSD(T)": 8.74}, "Hartree–Fock_orbitals_[binding_eV,kinetic_eV,electrons]": [[10.5, 46.0, 1, "moved to the ionisation energy"], [12.4, 53.3, 1], [12.9, 59.8, 2], [13.0, 53.5, 1], [13.4, 54.9, 2], [14.0, 52.2, 1], [14.5, 41.9, 3], [14.6, 47.8, 1], [15.2, 36.6, 1], [16.2, 44.9, 1], [16.6, 51.1, 2], [17.0, 45.2, 1], [17.7, 37.1, 2], [18.1, 38.3, 1], [18.1, 44.9, 2], [18.9, 40.7, 2], [19.5, 44.6, 1], [20.9, 46.0, 1], [21.7, 44.1, 1], [25.7, 42.7, 2], [26.8, 39.4, 2], [35.0, 70.0, 1], [35.8, 72.4, 1], [37.7, 70.9, 2], [39.0, 62.9, 2], [307.4, 436.0, 4], [559.8, 794.4, 6]], "BEB_cross_section_Å²": {"10 eV": 0.0879, "12 eV": 0.233, "15 eV": 0.79, "20 eV": 2.79, "30 eV": 6.64, "50 eV": 10.4, "70 eV": 11.6, "100 eV": 11.8, "200 eV": 9.93, "500 eV": 6.08, "1000 eV": 3.75}, "its_peak": {"eV": 89, "Å²": 11.9}, "BEB_rate_coefficient_for_Maxwellian_electrons_m³_per_s": {"kT = 2 eV": {"value": 1.6e-16, "with_the_methods'_highest_and_lowest_ionisation_energies": [1.6e-16, 1.7e-16]}, "kT = 3 eV": {"value": 1.4e-15, "with_the_methods'_highest_and_lowest_ionisation_energies": [1.4e-15, 1.4e-15]}, "kT = 5 eV": {"value": 1e-14, "with_the_methods'_highest_and_lowest_ionisation_energies": [1e-14, 1.1e-14]}, "kT = 10 eV": {"value": 6.5e-14, "with_the_methods'_highest_and_lowest_ionisation_energies": [6.5e-14, 6.5e-14]}}, "on_G₀W₀'s_levels": {"G₀W₀_levels_[binding_eV,kinetic_eV,electrons,make-up]": [[9.1, 48.1, 1, "46% O 2p, 23% P 3p"], [11.4, 59.7, 2, "90% O 2p"], [11.7, 59.5, 2, "82% O 2p"], [12.0, 58.5, 2, "80% O 2p"], [12.8, 56.3, 1, "69% O 2p"], [13.2, 53.7, 1, "63% O 2p"], [13.4, 46.3, 2, "41% O 2p, 24% C 2p"], [13.5, 38.9, 1, "39% O 2p, 21% C 2p"], [14.0, 37.7, 1, "33% O 2p, 24% C 2p"], [15.0, 45.3, 1, "40% O 2p, 24% C 2p"], [15.4, 43.9, 1, "39% O 2p, 26% C 2p"], [15.5, 50.3, 2, "46% O 2p, 34% C 2p"], [16.4, 34.8, 2, "46% C 2p, 28% O 2p"], [16.6, 42.7, 2, "46% O 2p, 30% C 2p"], [16.8, 37.0, 2, "41% O 2p, 31% C 2p"], [17.6, 43.0, 2, "47% O 2p, 28% C 2p"], [19.3, 45.7, 2, "34% O 2p"], [23.1, 44.7, 2, "40% C 2s, 32% H 1s"], [24.1, 40.9, 2, "36% C 2s, 29% O 2p"], [30.0, 71.7, 2, "70% O 2s"], [32.1, 71.1, 2, "67% O 2s"], [33.3, 62.0, 2, "61% O 2s"], [281.3, 435.6, 4, "99% C 1s", "DFT's"], [523.4, 793.8, 6, "100% O 1s", "DFT's"]], "BEB_cross_section_Å²": {"10 eV": 0.0568, "12 eV": 0.246, "15 eV": 1.24, "20 eV": 3.85, "30 eV": 8.19, "50 eV": 12.3, "70 eV": 13.5, "100 eV": 13.5, "200 eV": 11.2, "500 eV": 6.8, "1000 eV": 4.17}, "its_peak": {"eV": 84, "Å²": 13.6}, "BEB_rate_coefficient_for_Maxwellian_electrons_m³_per_s": {"kT = 2 eV": 2e-16, "kT = 3 eV": 1.9e-15, "kT = 5 eV": 1.4e-14, "kT = 10 eV": 8.1e-14}, "agreement": "Its first level, at 9.10 eV, is 4% above ωB97M-V's vertical ionisation energy. Its peak is 15% above that on Hartree–Fock's levels, and its rate at kT = 3 eV is 34% above theirs."}, "in_ωB97M-V": {"dipole_moment_D": 1.4, "mean_polarisability_Å³": 9.19}, "atoms_in_ωB97X-D3(BJ)_Å": "P 0.000 0.000 0.000; O -0.701 0.758 -1.056; C -0.361 -2.296 -1.166; O 0.512 -1.465 -0.384; H -1.236 -2.589 -0.581; H -0.679 -1.768 -2.066; H 0.216 -3.180 -1.429; C 1.484 2.014 0.709; O 1.394 0.594 0.510; H 2.530 2.225 0.921; H 0.868 2.321 1.557; H 1.164 2.543 -0.190", "run_times": ["ωB97X-D3(BJ) relaxations of a neutral species, with its vibrations, and its single points in four functionals and with spin–orbit coupling, and its ions at that structure, its Hartree–Fock orbitals and its dipole in small fields, in PySCF (12 atoms): 1,359 s on 4 vCPUs (AMD EPYC).", "ωB97X-D3(BJ) single points of a neutral and its cation, with the neutral's Hartree–Fock orbitals and G0W0 levels, in PySCF (12 atoms): 115 s on 4 vCPUs (AMD EPYC)."]}